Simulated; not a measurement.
{"formula": "MgSiTeO6", "space_group": "P-31c", "property": "surface energy and band edges", "of": {"face": "(0 0 0 1)", "termination": "half a plane of Mg, with 3 O at 1.25 Å beneath it as cut"}, "method": {"name": "r²SCAN on a slab, with HSE06 for the band edges that are marked so", "program": "dft", "known_error": "In our tests on ten faces, ionisation energies were on average 0.4 eV off in HSE06 and 0.8 in r²SCAN, and up to 1.1 and 1.7 too low (MgO), and seven faces' affinities 0.3 and 0.4 eV off on average, and up to 0.9 and 1.2; the surface energy is untested."}, "notes": ["The band edges are the crystal's own, and leave out the face's states in the gap.", "The cut leaves half of one plane on each side, and a face that ends in a whole plane can have very different values.", "The cut breaks 14.7 Mg–O (2.15 Å) bonds per nm², for the two new faces together.", "The slab is bare and stoichiometric. A learned potential (PET-OMat) chose its cut and starting positions, from which r²SCAN relaxed it, with its middle held. A reconstruction may have been missed.", "The values leave out spin–orbit coupling.", "The remaining notes are on the crystal's structure and ground state.", "The gap in r²SCAN is typically 20 to 30% too narrow, by our tests."], "structure": {"cell": {"a": 4.851, "c": 9.052}, "sites": [["Mg", "2b", 0, 0, 0], ["Si", "2c", "1/3", "2/3", 0.25], ["Te", "2d", "2/3", "1/3", 0.25], ["O", "12i", 0.0199, 0.3707, 0.1381]], "relaxed_in": "r²SCAN", "starting_structure": "a calculated one from the Alexandria database", "slab": {"atoms": 108, "thickness_A": 27.2, "surface_cell": {"a": 4.85, "b": 8.4, "gamma": 90.0}}}, "values": {"surface_energy_J_per_m2": 1.03, "ionisation_energy_eV": 6.8, "electron_affinity_eV": 2.78, "ionisation_energy_hse06_eV": 7.68, "electron_affinity_hse06_eV": 2.47, "gap_at_face_eV": 3.82, "filled_surface_states_above_valence_top_eV": 0.2, "tensile_surface_stress_averaged_over_directions_N_per_m": -2.8, "outer_atoms_move_out_from_slab_middle_A": {"Mg": -0.69}}, "ground_state": {"method": "r²SCAN", "program": "dft", "energy_above_hull_meV_per_atom": 49, "magnetic_order": "none"}, "run_times": {"this_property": ["The learned potential PET-OMat, first guess at the structure, which DFT may not use (18 atoms): 8 s on 4 vCPUs (Intel Xeon).", "The learned potential PET-OMat, screening and relaxations of candidate slabs, 3 runs (at most 128 atoms): from 1.8 min (1 face) to 12 min (14 faces) on 16 vCPUs (AMD EPYC), summing to 18 min.", "r²SCAN relaxation in a fixed cell, 6 runs (8 k-points, cell with vacuum): from 18 s (54 atoms, 7 steps) to 87 s (108 atoms, 5 steps) on 16 vCPUs (Intel Xeon), summing to 5.4 min.", "r²SCAN single point, 9 runs: from 10 s (36 atoms, 45 k-points) to 50 s (108 atoms, 15 k-points, cell with vacuum) on 16 vCPUs (Intel Xeon), summing to 3.9 min.", "r²SCAN single point, 3 runs: from 7 s (18 atoms, 80 k-points) to 13 s (54 atoms, 6 k-points, cell with vacuum) on 4 vCPUs (AMD EPYC), summing to 27 s.", "r²SCAN single point with band energies, 3 runs (cell with vacuum): from 55 s (90 atoms, 15 k-points, bands at 22 k-points) to 2.0 min (108 atoms, 15 k-points, bands at 29 k-points) on 16 vCPUs (Intel Xeon), summing to 4.7 min.", "r²SCAN single point with band energies, 2 runs (18 atoms, bands at 1 k-point): 4 s (32 k-points) and 4 s (48 k-points) on 4 vCPUs (AMD EPYC).", "HSE06 single point with band energies (18 atoms, 32 k-points, bands at 2 k-points): 22 s on 16 vCPUs (AMD EPYC).", "HSE06 single point, 3 runs (cell with vacuum): from 85 s (72 atoms, 3 k-points) to 2.1 min (54 atoms, 6 k-points) on 16 vCPUs (Intel Xeon), summing to 5.3 min.", "Together these used 10 vCPU-hours.", "These runs were for 3 cuts of its faces together."]}}